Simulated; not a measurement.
{"formula": "Cu3PS4", "space_group": "Pmn2_1", "property": "the gap, split-off energies, and Rashba and valley splittings of an insulator", "method": {"name": "a study of the band edges with spin–orbit coupling, starting from the crystal as relaxed in r²SCAN", "program": "dft", "settings": {"functional": "r2SCAN"}, "run_in": "r²SCAN with spin–orbit coupling", "as_run": ["The DFT code calculated the crystal again in r²SCAN with spin–orbit coupling, self-consistently and with no atom moved."], "in_general": "The DFT code finds the band edges self-consistently with spin–orbit coupling, on the ground state's structure. A Rashba or other linear coefficient is half the slope at which the spins' branches part, from where time reversal joins them. In r²SCAN, split-off energies lie typically 5% under the measurements in Carrier and Wei (arXiv:cond-mat/0403409). One giant Rashba splitting matches Sakano's photoemission (arXiv:1205.3005). The gaps are too narrow. The DFT code gives the levels and spins. Our own scripts take their differences and slopes, and take the crystal field out of a split-off energy by Hopfield's model."}, "notes": ["The DFT code calculated the crystal again in r²SCAN with spin–orbit coupling, self-consistently and with no atom moved."], "values": {"band_gap_with_spin–orbit_coupling_in_r²SCAN_in_eV": 1.39, "split-off_energy_of_the_valence_edge_in_r²SCAN_in_eV": null, "spin_splitting_at_the_valence_edge_in_r²SCAN_in_meV": 0, "linear_coefficient_of_the_valence_edge's_spin_splitting_in_r²SCAN_in_eV_Å": 0.03, "share_of_Rashba's_pattern_in_the_valence_edge's_spins_in_r²SCAN_in_%": 0, "share_of_the_valence_edge's_spins_on_one_axis_in_r²SCAN_in_%": null, "overall_share_of_the_valence_edge's_spins_on_one_axis_in_r²SCAN_in_%": null, "split-off_energy_of_the_conduction_edge_in_r²SCAN_in_eV": null, "spin_splitting_at_the_conduction_edge_in_r²SCAN_in_meV": 0, "linear_coefficient_of_the_conduction_edge's_spin_splitting_in_r²SCAN_in_eV_Å": null, "share_of_Rashba's_pattern_in_the_conduction_edge's_spins_in_r²SCAN_in_%": null, "share_of_the_conduction_edge's_spins_on_one_axis_in_r²SCAN_in_%": null, "overall_share_of_the_conduction_edge's_spins_on_one_axis_in_r²SCAN_in_%": null, "valley_splitting_of_the_valence_edge_in_r²SCAN_in_meV": 0}, "structure": {"cell": {"a": 7.22, "b": 6.291, "c": 6.038}, "sites": [["Cu", "2a", 0, 0.1514, 0], ["Cu", "4b", 0.2471, 0.3248, 0.4924], ["P", "2a", 0, 0.8256, 0.5027], ["S", "2a", 0, 0.1355, 0.6231], ["S", "2a", 0, 0.8213, 0.158], ["S", "4b", 0.2372, 0.668, 0.6183]], "relaxed_in": "r²SCAN", "starting_structure": "a measured one from the Crystallography Open Database"}, "notes_on_the_results": {"notes": ["Band gap with the coupling: 1.39 eV, indirect, from the zone-boundary point k = (0, 0.5, 0) to a point near k = (0, 0, 0.4), against 1.39 eV without it. Here k is in the reciprocal axes of the conventional cell.", "Without the coupling, neither edge is a threefold level that lies clear of the other bands, so no split-off energy is given.", "Spins at the valence edge: the band's two branches lie within 1 meV of each other. Near the zone-boundary point k = (0, 0.5, 0) they have no splitting that is linear in k, or one with a coefficient under 0.05 eV Å. The fit gives about 0.027, which is too small for this tool to resolve.", "Spins at the conduction edge: the band's two branches lie within 1 meV of each other. The edge lies 0.108 Å⁻¹ from the zone-boundary point k = (0, 0, 0.5), where time reversal makes them meet, and 46 meV lower than the band there. That is more than the splitting, so the edge has been moved by something else, and no linear coefficient describes it."]}, "run_times": {"this_calculation": ["r²SCAN+SOC single point with band energies (16 atoms, 36 k-points, with a search for the band edges over many further k-points): 60 s on 16 vCPUs (AMD EPYC)."]}}